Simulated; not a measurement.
{"material": "amorphous SiO₂/largely crystalline HfO₂ with an oxide layer of 75% Ti and 25% In", "family": "dipole layers between amorphous silica and largely crystalline hafnia", "design": {"dopant": "In", "codopant": "Ti", "share": 75}, "added_cations_1e14_per_cm2": {"In": 1.81, "Ti": 5.44}, "method": "Learned potentials made this structure. NEP89 quenched the two films, and PET-MAD relaxed them, and then, with every mass set to 25 u, melted the middle of the stack at 5000 K, held it at 3200 K for 4.5 ps, cooled it to 1400 K in 9 ps and then to 100 K, and relaxed it. r²SCAN at 500 eV (PAW, Γ point, dipole correction) then relaxed it for up to 12 steps, towards 0.12 eV/Å. Atoms tagged 0 stayed where the potentials put them, and those tagged 2 moved as one body. The undoped stacks' and crystalline oxides' values were calculated beforehand in the DFT code, with the same PAW files. A threshold shift is the vacuum step of a blank, which is the same stack with a layer of HfO₂, less this stack's.", "check_against_measurements": "This method missed its check: for six elements, differences between mean shifts were 0.32 V off, where 0.25 was allowed and predicting no change gives 0.44. That supports a large change's direction, and not its size. The other quantities are unchecked. No measured shift was compared for In. Measured with Ti alone, in other stacks: about +0.25 V for 1 nm of its oxide (Maeng et al., Applied Physics Letters 96, 082905, 2010).", "limits": "There is no silicon channel, gate metal or fixed charge, and the layer was put at the interface by hand. The potentials have no explicit long-range electrostatics. PET-MAD's energies favour large dipoles more than r²SCAN's do, so it probably exaggerates differences between layers. The slab's free faces can set its gap. The melt's height is fixed by an assumed volume for each oxide, which the added thickness mostly repeats.", "note": "This is one small glass. Its step scatters from glass to glass by 0.6 to 1.2 V, depending on the layer, so only the mean of many is a prediction. A state's shares are as the DFT code divides it among the atoms, and another division would give other shares.", "zero_of_the_shifts": "The blank only adds HfO₂ to HfO₂, which should shift nothing, yet its vacuum step lies 0.26 ± 0.05 V from that of the stack with no layer, for an unknown cause. So the zero of these shifts is unsure by about that much, and those from the blank were mostly more negative than the measured ones. This layer's mean shift is negative from the blank and positive from the stack with no layer, so the calculation doesn't show which way it moves a threshold.", "threshold_shift_of_all_cells_V": {"mean": -0.133, "standard_error": 0.06, "cells": 127, "mean_from_the_stack_with_no_layer": 0.128}, "r2SCAN": {"vacuum_step_hafnia_less_silica_eV": -0.893, "slab_gap_eV": 2.946, "highest_filled_state_shares": {"O": 0.95, "Si": 0.0, "Hf": 0.05, "Ti": 0.0, "In": 0.0}, "lowest_empty_state_shares": {"O": 0.27, "Si": 0.02, "Hf": 0.01, "Ti": 0.56, "In": 0.14}, "threshold_shift_V": -0.784, "largest_force_left_eV_per_angstrom": 0.078, "dopants": {"In": {"effective_coordination_number": 3.62, "oxygen_bond_angstrom": 2.05, "share_of_its_oxygens_on_Si": 0.62, "share_of_its_oxygens_on_Hf": 0.38}, "Ti": {"effective_coordination_number": 4.36, "oxygen_bond_angstrom": 1.88, "share_of_its_oxygens_on_Si": 0.13, "share_of_its_oxygens_on_Hf": 0.78}}, "Si_O_Si_bridges": 43, "oxygens_on_one_Si": 10, "O_O_bonds": 0}, "structure_from_the_learned_potentials": {"cell_angstrom": [10.5, 10.5, 29.0], "elements": "O O O O Si O O Si Si Si O O Si O O O O Si Si O O O O O Si Si O Si O O O O O Si Si Si O Si Si Si Si O O O O O O Si O O O O O O O O O O Si Si Si O O Si O O Si O O O Si O O O Hf O O Hf O O O Hf O O Hf O Hf Hf O O O O Hf Hf Hf O O O Hf Hf O O O O O O O Hf Hf Hf Hf O O Hf Hf O O O O Hf O O Hf Hf O Hf O Hf O O O Hf O O O O O O Hf O O O O O Ti Ti O O O O In Ti O O O Ti Ti O O O O O O O O In Ti", "tags": "01001011111001110110111010011010100000000111001001101010000100000110111021211212122221222112111221122222221111111222111112112112121212122222121111111111111111111111111", "positions_angstrom": [[6.782, 2.084, 7.484], [6.883, 7.821, 10.346], [2.41, 1.189, 8.281], [6.141, 0.869, 5.244], [3.285, 6.736, 12.785], [6.708, 7.78, 6.512], [4.309, 7.571, 11.772], [10.28, 0.956, 11.431], [9.865, 5.493, 9.681], [7.79, 6.64, 13.366], [0.133, 2.37, 12.199], [4.824, 8.987, 5.365], [7.979, 6.825, 6.93], [3.165, 2.604, 12.351], [6.569, 6.362, 12.305], [9.886, 7.09, 10.196], [10.348, 5.186, 8.166], [2.362, 0.353, 9.684], [8.26, 7.133, 9.773], [9.706, 1.882, 7.886], [1.0, 0.785, 10.408], [5.256, 9.544, 15.325], [8.203, 5.476, 9.814], [5.014, 4.557, 7.681], [3.357, 0.977, 12.382], [10.426, 5.354, 6.55], [1.465, 5.712, 6.098], [10.038, 3.859, 12.167], [2.231, 9.303, 9.247], [2.702, 5.34, 8.376], [0.046, 4.529, 10.777], [10.083, 3.88, 5.994], [9.951, 10.463, 12.609], [9.359, 0.531, 8.72], [7.016, 2.098, 5.871], [4.957, 0.007, 5.972], [5.346, 5.989, 5.422], [6.513, 0.741, 8.341], [1.21, 9.049, 8.004], [5.143, 7.518, 6.032], [9.977, 2.309, 6.34], [4.907, 0.662, 12.843], [10.258, 10.006, 15.675], [0.249, 4.78, 13.407], [9.336, 6.486, 6.055], [7.905, 10.429, 8.359], [3.483, 0.522, 10.807], [2.366, 6.455, 7.249], [0.948, 1.643, 6.005], [2.265, 0.316, 13.314], [6.021, 1.13, 9.806], [7.331, 5.355, 7.12], [3.689, 7.055, 14.302], [8.602, 1.874, 5.531], [3.9, 3.751, 10.119], [1.222, 7.476, 7.794], [6.362, 3.542, 5.471], [3.753, 7.246, 6.895], [2.174, 0.802, 6.685], [5.652, 6.936, 11.053], [5.979, 4.816, 6.4], [10.334, 9.829, 8.279], [5.356, 10.391, 7.57], [4.13, 4.898, 8.997], [1.809, 9.721, 6.657], [5.644, 3.498, 12.146], [4.058, 3.786, 11.747], [3.577, 0.885, 5.864], [9.071, 0.979, 10.308], [5.035, 6.0, 9.872], [0.253, 6.485, 13.373], [8.545, 7.534, 8.25], [7.641, 5.447, 21.93], [7.489, 5.953, 18.272], [2.389, 6.566, 22.226], [0.625, 9.587, 18.113], [0.109, 2.621, 15.098], [9.391, 1.315, 22.228], [9.384, 9.227, 19.771], [7.639, 7.974, 21.738], [7.666, 7.741, 14.521], [4.139, 3.983, 23.326], [4.131, 2.726, 21.743], [5.89, 7.939, 23.689], [2.389, 1.318, 22.228], [3.914, 7.03, 17.892], [5.891, 6.565, 22.221], [4.138, 9.232, 23.324], [2.392, 5.132, 23.756], [0.179, 6.778, 14.975], [5.909, 7.31, 19.796], [0.636, 7.973, 21.74], [7.944, 7.824, 19.359], [0.499, 8.361, 16.384], [4.032, 2.97, 19.701], [5.892, 5.131, 23.75], [0.637, 2.724, 21.745], [5.644, 1.572, 19.941], [4.249, 8.008, 15.921], [5.89, 1.316, 22.226], [9.39, 2.688, 23.698], [2.387, 7.94, 23.696], [5.889, 10.38, 23.753], [2.39, 10.382, 23.754], [4.139, 0.201, 21.934], [7.639, 2.723, 21.742], [2.422, 6.756, 20.062], [5.606, 0.89, 14.808], [7.904, 6.57, 16.202], [9.4, 0.317, 18.436], [2.446, 5.527, 18.141], [8.496, 2.047, 17.692], [7.72, 5.287, 14.307], [0.639, 9.228, 23.325], [7.64, 9.228, 23.323], [9.39, 10.378, 23.754], [5.914, 6.736, 16.45], [2.159, 3.982, 19.392], [0.755, 1.538, 18.096], [2.385, 0.305, 18.443], [9.476, 6.774, 20.102], [7.64, 0.198, 21.936], [0.484, 2.822, 19.635], [3.994, 8.103, 19.645], [9.389, 7.937, 23.692], [0.606, 8.071, 19.636], [7.328, 9.963, 18.578], [7.641, 3.982, 23.323], [3.855, 1.924, 17.972], [9.389, 5.131, 23.752], [6.292, 3.829, 17.766], [0.64, 3.98, 23.329], [2.442, 1.51, 20.1], [5.889, 2.691, 23.694], [0.99, 6.963, 17.939], [0.64, 0.197, 21.935], [0.642, 5.446, 21.936], [2.388, 2.69, 23.7], [9.392, 6.564, 22.223], [4.131, 7.976, 21.74], [4.001, 1.921, 15.306], [4.139, 5.449, 21.935], [6.035, 3.369, 15.051], [9.545, 4.058, 19.171], [0.117, 4.302, 15.493], [5.863, 0.524, 18.408], [3.561, 5.177, 12.393], [9.007, 4.71, 16.445], [2.346, 9.33, 19.835], [7.214, 1.679, 13.539], [0.469, 0.752, 14.253], [6.95, 3.646, 13.551], [4.029, 4.636, 16.953], [6.078, 1.311, 16.77], [2.461, 8.842, 16.311], [8.256, 3.779, 17.931], [4.801, 3.017, 16.537], [8.92, 7.911, 17.295], [4.431, 9.791, 18.444], [8.457, 3.765, 12.352], [9.296, 6.798, 12.7], [4.586, 4.881, 19.444], [1.636, 6.974, 12.659], [1.394, 4.608, 16.644], [9.588, 1.354, 20.102], [6.557, 1.393, 11.635], [5.607, 5.616, 18.097]]}, "structure_after_r2SCAN": {"cell_angstrom": [10.5, 10.5, 29.0], "elements": "O O O O Si O O Si Si Si O O Si O O O O Si Si O O O O O Si Si O Si O O O O O Si Si Si O Si Si Si Si O O O O O O Si O O O O O O O O O O Si Si Si O O Si O O Si O O O Si O O O Hf O O Hf O O O Hf O O Hf O Hf Hf O O O O Hf Hf Hf O O O Hf Hf O O O O O O O Hf Hf Hf Hf O O Hf Hf O O O O Hf O O Hf Hf O Hf O Hf O O O Hf O O O O O O Hf O O O O O Ti Ti O O O O In Ti O O O Ti Ti O O O O O O O O In Ti", "tags": "01001011111001110110111010011010100000000111001001101010000100000110111021211212122221222112111221122222221111111222111112112112121212122222121111111111111111111111111", "positions_angstrom": [[6.782, 2.084, 7.484], [6.929, 7.775, 10.383], [2.41, 1.189, 8.281], [6.141, 0.869, 5.244], [3.429, 6.553, 12.886], [6.708, 7.78, 6.512], [4.428, 7.443, 11.906], [10.374, 0.83, 11.415], [9.884, 5.45, 9.687], [7.951, 6.447, 13.35], [0.284, 2.239, 12.124], [4.824, 8.987, 5.365], [7.979, 6.825, 6.93], [3.36, 2.434, 12.35], [6.713, 6.24, 12.294], [9.896, 7.046, 10.194], [10.348, 5.186, 8.166], [2.428, 0.304, 9.653], [8.281, 7.087, 9.765], [9.706, 1.882, 7.886], [1.041, 0.667, 10.352], [5.496, 9.19, 15.181], [8.223, 5.429, 9.794], [5.014, 4.557, 7.681], [3.572, 0.808, 12.328], [10.426, 5.354, 6.55], [1.465, 5.712, 6.098], [10.144, 3.697, 12.083], [2.286, 9.264, 9.198], [2.702, 5.34, 8.376], [0.111, 4.457, 10.722], [10.083, 3.88, 5.994], [10.073, 10.299, 12.565], [9.359, 0.531, 8.72], [7.016, 2.098, 5.871], [4.957, 0.007, 5.972], [5.346, 5.989, 5.422], [6.513, 0.741, 8.341], [1.21, 9.049, 8.004], [5.143, 7.518, 6.032], [9.977, 2.309, 6.34], [5.13, 0.453, 12.72], [10.556, 9.628, 15.596], [0.38, 4.546, 13.34], [9.336, 6.486, 6.055], [7.905, 10.429, 8.359], [3.58, 0.44, 10.731], [2.366, 6.455, 7.249], [0.948, 1.643, 6.005], [2.489, 0.086, 13.231], [6.042, 1.15, 9.798], [7.331, 5.355, 7.12], [3.766, 6.84, 14.433], [8.602, 1.874, 5.531], [3.946, 3.738, 10.122], [1.222, 7.476, 7.794], [6.362, 3.542, 5.471], [3.753, 7.246, 6.895], [2.174, 0.802, 6.685], [5.732, 6.846, 11.097], [5.979, 4.816, 6.4], [10.334, 9.829, 8.279], [5.356, 10.391, 7.57], [4.13, 4.898, 8.997], [1.809, 9.721, 6.657], [5.801, 3.356, 12.097], [4.209, 3.647, 11.741], [3.577, 0.885, 5.864], [9.105, 0.921, 10.337], [5.055, 5.997, 9.874], [0.4, 6.236, 13.367], [8.545, 7.534, 8.25], [7.932, 4.943, 21.844], [7.776, 5.549, 18.177], [2.68, 6.062, 22.14], [0.806, 9.143, 18.098], [0.347, 2.294, 14.992], [9.682, 0.811, 22.141], [9.627, 8.763, 19.757], [7.93, 7.469, 21.651], [7.881, 7.493, 14.551], [4.43, 3.479, 23.24], [4.422, 2.222, 21.657], [6.18, 7.435, 23.603], [2.68, 0.814, 22.142], [4.157, 6.605, 17.843], [6.182, 6.061, 22.135], [4.429, 8.728, 23.238], [2.683, 4.628, 23.67], [0.352, 6.451, 14.976], [6.173, 6.804, 19.734], [0.927, 7.469, 21.654], [8.216, 7.358, 19.349], [0.747, 8.001, 16.374], [4.271, 2.463, 19.619], [6.183, 4.627, 23.664], [0.928, 2.22, 21.659], [5.912, 1.072, 19.832], [4.522, 7.752, 16.007], [6.181, 0.811, 22.14], [9.681, 2.184, 23.612], [2.678, 7.436, 23.61], [6.18, 9.875, 23.667], [2.681, 9.877, 23.668], [4.43, -0.304, 21.848], [7.93, 2.219, 21.656], [2.698, 6.293, 19.994], [5.878, 0.533, 14.69], [8.166, 6.215, 16.162], [9.615, -0.148, 18.39], [2.726, 5.08, 18.073], [8.756, 1.586, 17.584], [7.906, 5.058, 14.24], [0.93, 8.724, 23.239], [7.931, 8.724, 23.237], [9.681, 9.874, 23.668], [6.171, 6.427, 16.447], [2.432, 3.516, 19.292], [1.05, 1.063, 17.982], [2.645, -0.233, 18.219], [9.765, 6.294, 20.004], [7.931, -0.306, 21.85], [0.805, 2.31, 19.54], [4.267, 7.651, 19.583], [9.68, 7.432, 23.606], [0.872, 7.614, 19.576], [7.595, 9.506, 18.479], [7.932, 3.477, 23.236], [4.136, 1.455, 17.868], [9.679, 4.626, 23.666], [6.572, 3.42, 17.691], [0.931, 3.476, 23.243], [2.723, 1.041, 20.004], [6.179, 2.187, 23.608], [1.326, 6.579, 17.852], [0.931, -0.307, 21.849], [0.932, 4.941, 21.85], [2.679, 2.186, 23.613], [9.682, 6.06, 22.137], [4.422, 7.471, 21.654], [4.283, 1.556, 15.2], [4.43, 4.945, 21.849], [6.252, 3.12, 15.011], [9.868, 3.568, 19.028], [0.363, 3.963, 15.409], [6.139, 0.083, 18.28], [3.746, 5.012, 12.473], [9.237, 4.31, 16.329], [2.638, 8.874, 19.686], [7.434, 1.478, 13.473], [0.708, 0.42, 14.2], [7.107, 3.433, 13.511], [4.287, 4.232, 16.872], [6.353, 0.917, 16.645], [2.759, 8.74, 16.498], [8.551, 3.322, 17.824], [5.057, 2.617, 16.474], [9.252, 7.524, 17.224], [4.79, 9.268, 18.286], [8.566, 3.558, 12.223], [9.463, 6.591, 12.691], [4.829, 4.41, 19.343], [1.786, 6.761, 12.698], [1.642, 4.23, 16.56], [9.86, 0.894, 20.018], [6.818, 1.286, 11.553], [5.876, 5.195, 18.053]]}, "run_times": ["melt and quench of 2 cells with the learned potential PET-MAD, 64 runs (167 atoms): 2,274 to 6,223 s each on 4 vCPUs (AMD EPYC, Intel Xeon).", "r²SCAN relaxation, 128 runs (167 atoms): 106 to 886 s each on 16 vCPUs (AMD EPYC, Intel Xeon).", "HSE06 single point, 4 runs (167 atoms): 436 to 831 s each on 16 vCPUs (AMD EPYC, Intel Xeon)."]}